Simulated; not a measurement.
{"formula": "Sr3AlAs3", "space_group": "Cmce", "property": "Seebeck coefficient against doping and temperature", "of": {"carriers": "holes"}, "method": {"name": "Boltzmann equation at a constant relaxation time, on HSE06's bands with spin–orbit coupling, as our own script fitted them to its levels and r²SCAN's", "program": "The DFT code and BoltzTraP2 26.3.1", "known_error": "In our only tests with gaps over 1 eV in r²SCAN, on three oxides and TiCoSb, whose gaps reach 2.2 eV, it fell short of all 14 measured coefficients, typically by a third. Our checks add no k-points between the lines that a note describes, so a value can occasionally be off by several times what they show, above all where many bands cross near an edge, as in a supercell."}, "notes": ["Each mass is that of one parabolic band with as many holes and the same conductivity or Seebeck coefficient.", "The values without an axis are for grains of all orientations side by side.", "While one sign of carrier conducts, the coefficient depends on how the relaxation time changes with energy, and not on its length. The second set of values has scattering in proportion to the density of states, which in doped crystals missed measurements by more, nearly always falling short, and sometimes had the wrong sign.", "The highest power factor is sought among the dopings of 10¹⁷ to 10²¹ per cm³ that give the coefficient the carriers' own sign, and leave the Fermi level within 0.5 eV of the gap.", "Doping only moves the Fermi level in the static crystal's bands, which is crude at 10²¹ per cm³. Phonon drag and polarons are left out, and whether the crystal can be so doped or so heated isn't calculated.", "The remaining notes are on the crystal's structure and ground state.", "The gap in r²SCAN+rVV10 is typically 20 to 30% too narrow, by our tests."], "caution": "The crystal's structure or ground state is in some doubt; see the notes after the results.", "structure": {"cell": {"a": 19.129, "b": 6.564, "c": 12.688}, "sites": [["Sr", "8f", 0, 0.174, 0.1512], ["Sr", "16g", 0.1769, 0.1877, 0.8687], ["Al", "8d", 0.4153, 0, 0], ["As", "8f", 0, 0.2096, 0.3976], ["As", "16g", 0.1586, 0.2042, 0.6201]], "relaxed_in": "r²SCAN+rVV10", "starting_structure": "a measured one from the Crystallography Open Database"}, "values": {"net_doping_per_cm3": [1e+18, 1e+19, 1e+20, 1e+21], "seebeck_coefficient_microvolt_per_K": {"300 K": [517, 323, 155, 52], "600 K": [632, 435, 246, 97], "900 K": [699, 502, 307, 136]}, "seebeck_coefficient_with_scattering_by_density_of_states_microvolt_per_K": {"300 K": [433, 242, 92, -12], "600 K": [547, 350, 164, 14], "900 K": [612, 415, 222, 50]}, "seebeck_coefficient_by_axis_microvolt_per_K": {"a": {"300 K": [547, 351, 166, 33], "600 K": [631, 433, 239, 81], "900 K": [693, 496, 300, 132]}, "b": {"300 K": [545, 351, 176, 66], "600 K": [662, 464, 273, 118], "900 K": [726, 528, 333, 156]}, "c": {"300 K": [496, 302, 139, 49], "600 K": [615, 418, 230, 85], "900 K": [681, 484, 290, 118]}}, "conductivity_over_relaxation_time_1e18_per_ohm_m_s": {"300 K": [0.028, 0.27, 2.5, 17], "600 K": [0.021, 0.21, 2.0, 14], "900 K": [0.016, 0.15, 1.5, 11]}, "conductivity_over_relaxation_time_by_axis_1e18_per_ohm_m_s": {"a": {"300 K": [0.015, 0.15, 1.6, 9.2], "600 K": [0.013, 0.13, 1.2, 7.7], "900 K": [0.0092, 0.092, 0.88, 6.3]}, "b": {"300 K": [0.02, 0.2, 2.1, 19], "600 K": [0.019, 0.19, 1.9, 16], "900 K": [0.016, 0.16, 1.6, 14]}, "c": {"300 K": [0.048, 0.47, 3.8, 22], "600 K": [0.032, 0.31, 2.9, 18], "900 K": [0.021, 0.21, 2.0, 14]}}, "undoped_seebeck_coefficient_microvolt_per_K": {"900 K": -411}, "undoped_seebeck_coefficient_with_scattering_by_density_of_states_microvolt_per_K": {"900 K": -750}, "undoped_seebeck_coefficient_by_axis_microvolt_per_K": {"a": {"900 K": -438}, "b": {"900 K": -411}, "c": {"900 K": -399}}, "undoped_conductivity_over_relaxation_time_1e18_per_ohm_m_s": {"900 K": 0.00044}, "undoped_conductivity_over_relaxation_time_by_axis_1e18_per_ohm_m_s": {"a": {"900 K": 0.00028}, "b": {"900 K": 0.00046}, "c": {"900 K": 0.00057}}, "undoped_carriers_of_each_sign_per_cm3": {"900 K": 7800000000000000.0}, "fermi_level_below_the_valence_band_top_eV": {"300 K": [-0.09, -0.02, 0.05, 0.21], "600 K": [-0.25, -0.13, 0.0, 0.18], "900 K": [-0.44, -0.26, -0.08, 0.14]}, "conductivity_mass_in_electron_masses": {"300 K": [1.0, 1.0, 1.1, 1.7], "600 K": [1.3, 1.3, 1.4, 2.0], "900 K": [1.8, 1.8, 1.9, 2.5]}, "seebeck_mass_in_electron_masses": {"300 K": [1.2, 1.2, 1.4, 1.8], "600 K": [1.5, 1.5, 1.5, 1.7], "900 K": [1.6, 1.6, 1.7, 1.8]}, "highest_power_factor_over_relaxation_time_1e10_W_per_m_K2_s": {"300 K": 6.1, "600 K": 15, "900 K": 22}, "doping_at_that_power_factor_per_cm3": {"300 K": 2e+20, "600 K": 4e+20, "900 K": 6e+20}, "seebeck_coefficient_at_that_power_factor_microvolt_per_K": {"300 K": 127, "600 K": 151, "900 K": 169}, "gap_of_these_bands_eV": 1.52}, "ground_state": {"method": "r²SCAN+rVV10", "program": "dft", "energy_above_hull_meV_per_atom": 0, "magnetic_order": "none"}, "notes_on_the_results": {"notes": ["The bands are r²SCAN's, corrected by a fit to HSE06's own levels at 34 k-points. Near the edges the fit misses a point that is left out of it by about 3 meV, on average.", "The bands have a gap of 1.52 eV, against a gap of 1.25 eV in r²SCAN with spin–orbit coupling.", "The sums count the calculated bands' states within 1.2 eV of the band edges, with BoltzTraP2's limit on the Fermi function's argument (fd._FD_XMAX) set to 60. For the second set, our script finds the mean squared velocity at each energy in bins of 0.005 meV, on up to eight randomly shifted k-meshes.", "BoltzTraP2 interpolated the bands from 441 k-points that symmetry leaves distinct, and misses further points near the edges by about 1 meV. The crystal's lattice planes lie up to 12.7 Å apart, so each k-point near a band edge was put on a line of 16 across the zone, at right angles to those planes. As a check, the sums were repeated with lines of half as many, and with a Fourier series that is smoother from one line to the next, each time with other random shifts. That changes the given tables of Seebeck coefficients and conductivities by 2% or less, with a coefficient's size taken as at least 86 μV/K and at most 500.", "The undoped values hang on the gap, and the coefficient above all on the assumption that electrons and holes have the same relaxation time. At 900 K they hold only for a perfect crystal, since a real one's defects can outnumber so few carriers. At 300 and 600 K so few carriers cross the gap that they aren't given.", "The remaining notes are on the crystal's structure and ground state.", "Learned potentials relaxed some other structures of this formula and put them higher, and DFT didn't calculate them, so one may still be lower."]}, "run_times": {"this_property": ["r²SCAN single point (28 atoms, 12 k-points): 18 s on 4 vCPUs (AMD EPYC).", "r²SCAN single point (28 atoms, 48 k-points): 16 s on 16 vCPUs (AMD EPYC).", "r²SCAN single point with band energies (28 atoms, 12 k-points, bands at 31 k-points): 17 s on 16 vCPUs (AMD EPYC).", "r²SCAN single point with band energies (28 atoms, 12 k-points, bands at 4 k-points): 22 s on 4 vCPUs (AMD EPYC).", "r²SCAN+SOC single point with band energies, 7 runs (28 atoms, 12 k-points): from 12 s (bands at 2 k-points) to 2.5 min (bands at 29 k-points) on 16 vCPUs, summing to 7.1 min.", "Gaussian-process model of a hybrid's correction to the bands, 3 runs: 1 s each on 4 vCPUs (Intel Xeon), summing to 3 s.", "HSE06+SOC single point with band energies, 5 runs (28 atoms, 6 k-points, bands at 6 k-points, light settings): 3.5 to 8.1 min each on 32 vCPUs (Intel Xeon), summing to 29 min.", "r²SCAN+SOC single point with band energies, 8 runs (28 atoms, 12 k-points): from 2.3 min (bands at 45 k-points) to 6.4 min (bands at 44 k-points) on 16 vCPUs (Intel Xeon), summing to 34 min.", "BoltzTraP2, band interpolation and Boltzmann transport, 3 runs (28 atoms, 21 bands): from 8 s (233 irreducible k-points) to 13 s (441 irreducible k-points) on 4 vCPUs (AMD EPYC), summing to 34 s.", "Together these used 27 vCPU-hours."]}}